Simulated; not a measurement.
{"formula": "K2SrBe2F8", "space_group": "R-3m", "property": "spin–orbit splittings at the band edges", "method": {"name": "r²SCAN with spin–orbit coupling", "program": "dft", "known_error": "In our tests on 11 semiconductors with no atom heavier than tellurium, r²SCAN's split-off energies were typically 5% under the measured ones (in Carrier and Wei, arXiv:cond-mat/0403409), while its gaps are usually too narrow, and its spin splittings have had only one test against measurement (Sakano et al., arXiv:1205.3005)."}, "notes": ["The bands, and so the gap, were made self-consistent with spin–orbit coupling, with no atom moved.", "The crystal has an inversion, which with time reversal keeps every level twofold, so no band's spins are split.", "Coordinates of k are in the reciprocal axes of the conventional cell.", "The remaining notes are on the crystal's structure and ground state.", "The gap of a halide in r²SCAN is typically 25 to 35% too narrow, by our tests."], "structure": {"cell": {"a": 5.368, "c": 20.433}, "sites": [["K", "6c", 0, 0, 0.2016], ["Sr", "3a", 0, 0, 0], ["Be", "6c", 0, 0, 0.4024], ["F", "6c", 0, 0, 0.327], ["F", "18h", 0.1576, 0.8424, 0.573]], "relaxed_in": "r²SCAN", "starting_structure": "a calculated one from the Materials Project"}, "values": {"r²SCAN_gap_without_the_coupling_eV": 8.36, "r²SCAN_gap_with_the_coupling_eV": 8.35, "valence_top_at": "zone-boundary point k = (0, 0, 1.5)", "conduction_bottom_at": "Γ", "valence_spin_splitting_meV": 0, "valence_spin_splitting_coefficient_α_eV_Å": 0, "conduction_spin_splitting_meV": 0, "conduction_spin_splitting_coefficient_α_eV_Å": 0}, "ground_state": {"method": "r²SCAN", "program": "dft", "energy_above_hull_meV_per_atom": 0, "magnetic_order": "none"}, "notes_on_the_results": {"notes": ["Without the coupling, neither edge is a threefold level that lies clear of the other bands, so no split-off energy is given."]}, "run_times": {"this_property": ["r²SCAN+SOC single point with band energies (13 atoms, 108 k-points, with a search for the band edges over many further k-points): 5 s on 16 vCPUs (AMD EPYC)."]}}